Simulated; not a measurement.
{"formula": "NiSO4·H2O", "space_group": "C2/c", "property": "relaxed structure and ground state", "method": {"name": "PBEsol", "program": "dft", "in_general": "The crystal is relaxed with density functional theory in a plane-wave PAW code, using PBEsol, a GGA functional, with spin. DFT starts from a learned potential's guess (PET-MAD or PET-OMat) where that lies near the starting structure, and from the starting structure too where the guess goes far. A few collinear magnetic orders are tried wherever a moment survives, and the relaxation keeps the starting symmetry unless such an order lowers it. All this is at 0 K, for perfectly ordered crystals, without zero-point energy, spin–orbit coupling, a Hubbard U or long-range dispersion forces."}, "caution": "Some of these results are doubtful; see the notes after them.", "values": {"volume_Å3_per_atom": 9.38, "density_g_per_cm3": 3.4, "formation_energy_eV_per_atom": -1.207, "band_gap_eV": 1.48, "least_direct_gap_eV": 1.48, "magnetic_order": "antiferromagnetic", "net_spin_moment_μB_per_formula_unit": 0.0, "largest_atomic_spin_moment_μB": 1.57}, "structure": {"cell": {"a": 6.647, "b": 7.717, "c": 7.365, "beta": 116.7}, "sites": [["Ni", "4c", 0.25, 0.25, 0], ["H", "8f", 0.0923, 0.0496, 0.7039], ["S", "4e", 0, 0.414, 0.25], ["O", "4e", 0, 0.8737, 0.25], ["O", "8f", 0.013, 0.3057, 0.0904], ["O", "8f", 0.2064, 0.473, 0.8404]], "relaxed_in": "PBEsol", "starting_structure": "a measured one from the Crystallography Open Database", "before_relaxation": {"space_group": "C2/c", "cell": {"a": 6.804, "b": 7.618, "c": 7.399, "beta": 117.01}, "sites": [["Ni", "4c", 0.25, 0.25, 0], ["H", "8f", 0.065, 0.055, 0.706], ["S", "4e", 0, 0.4076, 0.25], ["O", "4e", 0, 0.8806, 0.25], ["O", "8f", 0.0178, 0.2977, 0.0953], ["O", "8f", 0.1995, 0.4789, 0.8445]]}}, "measured": ["Measured at 113 K: a = 6.804 Å, b = 7.618 Å, c = 7.399 Å and β = 117.01° (Talla et al., American Mineralogist 105, 1472, 2020; COD 9017870). The relaxed volume is 1.2% smaller. In the measured cell, the relaxed fractional coordinates put every atom but H within 0.08 Å of its measured place, and every H within 0.20 Å. A measured place of H is often rough, above all where it was found with X-rays, which hardly see H and put it too near the atom that it is bonded to."], "notes_on_the_results": {"notes": ["Relaxed NiSO₄·H₂O: space group C2/c, 18 atoms in the primitive cell, 9.38 Å³ per atom, 3.40 g/cm³", "Neighbours: Ni has 6 O (2 at 2.01, 2 at 2.03 and 2 at 2.08 Å) [NiO₆ octahedron, angles 85 to 95°]. H has 1 O at 1.01 Å, and faces 1 O at 1.62 Å (O–H···O 163°). S has 4 O (2 at 1.48 and 2 at 1.50 Å). O1 has 2 H at 1.01 Å (109° apart) and 2 Ni at 2.08 Å (Ni–O–Ni 125°). O2 has 1 S at 1.48 Å and 1 Ni at 2.01 Å (S–O–Ni 136°). O3 has 1 S at 1.50 Å and 1 Ni at 2.03 Å (S–O–Ni 128°). The shortest Ni–Ni distance is 3.69 Å.", "DFT ends in this structure both from the starting structure and from a learned potential's guess.", "Formation energy: −1.207 eV per atom, from ferromagnetic fcc Ni (space group Fm-3m), H₂ molecules, orthorhombic S₈ (space group Fddd) and O₂ molecules.", "Magnetism: antiferromagnetic, with no net moment. Spins are opposed in all of the Ni–Ni pairs at 3.69 Å and in half at 5.09 Å. The spins form alternating (111) layers, 3.3 Å apart. The moments within atomic spheres, whose radii are about 0.4 of each atom's shortest bond and so grow with it, are Ni ±1.57, O2 ±0.04, O3 ±0.04 μB.", "This is the lowest state found from ten collinear starts. On the structure relaxed from parallel spins, rougher runs with fewer k-points give the states these energies in meV per Ni, by the share of Ni–Ni pairs that are opposed: this order (all at 3.68 Å and half at 5.10 Å), −10.0; all at 3.68 Å and all at 5.10 Å, −9.8; all at 3.68 Å and none at 5.10 Å, −7.2; half at 3.68 Å and all at 5.10 Å, −6.1; parallel, 0. With each relaxed and with the full k-points, this state lies 10.7 meV per Ni below parallel spins. The list leaves out further states, from −4.8 up.", "This order shifts atoms by up to 0.02 Å, which is averaged out in the structure above.", "Band gap (PBEsol): 1.48 eV, direct. That is in the zone of the magnetic cell, which is twice as large as the crystal's primitive cell and folds its bands."]}, "run_times": {"this_calculation": ["PBEsol single point, 12 runs: from 5 s (18 atoms, 36 k-points, light settings) to 19 s (36 atoms, 24 k-points, spin-polarised, light settings) on 4 vCPUs (Intel Xeon), summing to 2.4 min.", "PBEsol single point, 6 runs (spin-polarised): from 8 s (36 atoms, 24 k-points, light settings) to 25 s (36 atoms, 150 k-points) on 16 vCPUs, summing to 89 s.", "PBEsol relaxation, 3 runs (spin-polarised): from 11 s (18 atoms, 36 k-points, 8 steps) to 26 s (36 atoms, 36 k-points, 6 steps) on 16 vCPUs, summing to 52 s.", "PBEsol single point with band energies, 2 runs (36 atoms, 150 k-points, spin-polarised): 37 s (bands at 56 k-points) and 58 s (bands at 114 k-points) on 16 vCPUs.", "Together these used 72 vCPU-minutes."]}}